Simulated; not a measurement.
{"series": "Sr through openings in monolayer InSe", "what_changes": "the opening", "about": "These values are gathered from the members' own records, and the series may have further members that aren't given here. A pair of members is compared in the methods that have both. The methods disagree on it if two put it in opposite orders, each by more than any stated margin, and it's otherwise too close to tell if one is within that margin. Signs are counted likewise. A percentage is null where the mean size is within the margin. Agreement between methods doesn't show that they're right.", "quantities": [{"quantity": "the barrier for one neutral atom to pass through, from where it lands on the upper face (0 where it falls into the opening; a low one can hide a deep trap, as it leaves out the energy to get away), in eV", "methods_and_checks": ["Plane-wave PAW DFT in our DFT code, on a neutral, free-standing sheet. r²SCAN+rVV10 (in TaS₂ and NbS₂, rev-vdW-DF2) relaxed the minima and paths, which the learned potential PET-MAD-S 1.6 proposed, and the other functionals are single points at its structures. The barriers are unchecked, as we found no measured one for a metal's passage through a known opening. Against related measurements, mostly on supported sheets or bulk crystals, r²SCAN+rVV10 missed two of our marks. Taking a top under the free atom's energy plus 0.3 eV as passable, it gave 4 of 5 reported outcomes (3 of them inferred with DFT's help), but not the only one that was blocked, Au at bilayer silica. For K on graphene it gave a binding 46% (0.46 eV) stronger, and a height just over 7% lower, than those on graphite, against marks of 25% and 7%. It met our marks on 6 bond lengths in graphene's holes (1.2% off on average; 4 are EXAFS fits of N-doped carbon powders) and on adatoms' sites and magnetism (5 of 6 right, but not Co's site). The search can miss a lower path or minimum. A second one, with other random starts and twice the effort, moved 5 of 58 random cases' barriers by over 0.1 eV: one down by 0.4 eV (53%), and four up by 8 to 14%. Another learned potential led DFT to a barrier over 0.1 eV lower in 2 of 27 (by 4 to 5%), and to such a deeper minimum in 1 of 28 (by 7% of its binding). Cells about twice as large moved 10 barriers by 0.05 eV on average (1.5% of their mean, but 45% of the smallest), and their binding energies by up to 7%, though the cases that depend most on the k-mesh weren't among them. In 4 cases VASP, on the same structures, differed by up to 0.02 eV in the barrier (at most 8%) and up to 0.13 eV in the binding energy (29% of that one)."], "members": [{"member": "no defect", "note": "A trap lies on the path, out of which the atom has to climb about 2.1 eV in r²SCAN+rVV10, more than the barrier from above. The finer k-mesh moved r²SCAN+rVV10's binding energy from 2.10 to 1.46 eV, so it probably depends on the cell's size too. On that mesh the guest leaves a band partly filled, which at this coverage costs an energy that a lone atom wouldn't pay. The finer k-mesh moved r²SCAN+rVV10's barrier from 1.26 to 0.85 eV, so it probably depends on the cell's size too. On that mesh the guest leaves a band partly filled, which at this coverage costs an energy that a lone atom wouldn't pay.", "r²SCAN+rVV10": 0.85, "HSE06+rVV10": 0.74, "rev-vdW-DF2": 1.03, "RPBE": 1.29}, {"member": "one Se vacancy in the upper face", "note": "A trap lies on the path, out of which the atom has to climb about 1.6 eV in r²SCAN+rVV10, more than the barrier from above. In r²SCAN+rVV10 the opening holds the atom 1.9 eV more tightly than the perfect sheet does, so getting away costs more than passing.", "r²SCAN+rVV10": 1.13, "HSE06+rVV10": 1.02, "rev-vdW-DF2": 0.74, "RPBE": 1.01}], "agreement": {"margin": 0.1, "all methods": {"on_each_member's_sign": {"agree": 2, "disagree": 0}, "on_each_pair's_order": {"agree": 0, "disagree": 1}}, "HSE06+rVV10 against r²SCAN+rVV10": {"on_each_member's_sign": {"agree": 2, "disagree": 0}, "on_each_pair's_order": {"agree": 1, "disagree": 0}, "mean_difference": -0.11, "mean_absolute_difference_as_percent_of_the_mean_size": 11.1, "mean_absolute_difference_in_changes_between_members_as_percent_of_their_mean_size": 0.0}, "rev-vdW-DF2 against r²SCAN+rVV10": {"on_each_member's_sign": {"agree": 2, "disagree": 0}, "on_each_pair's_order": {"agree": 0, "disagree": 1}, "mean_difference": -0.105, "mean_absolute_difference_as_percent_of_the_mean_size": 28.8, "mean_absolute_difference_in_changes_between_members_as_percent_of_their_mean_size": 203.6}, "RPBE against r²SCAN+rVV10": {"on_each_member's_sign": {"agree": 2, "disagree": 0}, "on_each_pair's_order": {"agree": 0, "disagree": 1}, "mean_difference": 0.16, "mean_absolute_difference_as_percent_of_the_mean_size": 28.3, "mean_absolute_difference_in_changes_between_members_as_percent_of_their_mean_size": 200.0}}}, {"quantity": "the atom's binding energy in the deepest minimum that was found at the opening with the sheet's atoms in their places, from the free atom (positive where it binds), in eV", "methods_and_checks": ["Plane-wave PAW DFT in our DFT code, on a neutral, free-standing sheet. r²SCAN+rVV10 (in TaS₂ and NbS₂, rev-vdW-DF2) relaxed the minima and paths, which the learned potential PET-MAD-S 1.6 proposed, and the other functionals are single points at its structures. The barriers are unchecked, as we found no measured one for a metal's passage through a known opening. Against related measurements, mostly on supported sheets or bulk crystals, r²SCAN+rVV10 missed two of our marks. Taking a top under the free atom's energy plus 0.3 eV as passable, it gave 4 of 5 reported outcomes (3 of them inferred with DFT's help), but not the only one that was blocked, Au at bilayer silica. For K on graphene it gave a binding 46% (0.46 eV) stronger, and a height just over 7% lower, than those on graphite, against marks of 25% and 7%. It met our marks on 6 bond lengths in graphene's holes (1.2% off on average; 4 are EXAFS fits of N-doped carbon powders) and on adatoms' sites and magnetism (5 of 6 right, but not Co's site). The search can miss a lower path or minimum. A second one, with other random starts and twice the effort, moved 5 of 58 random cases' barriers by over 0.1 eV: one down by 0.4 eV (53%), and four up by 8 to 14%. Another learned potential led DFT to a barrier over 0.1 eV lower in 2 of 27 (by 4 to 5%), and to such a deeper minimum in 1 of 28 (by 7% of its binding). Cells about twice as large moved 10 barriers by 0.05 eV on average (1.5% of their mean, but 45% of the smallest), and their binding energies by up to 7%, though the cases that depend most on the k-mesh weren't among them. In 4 cases VASP, on the same structures, differed by up to 0.02 eV in the barrier (at most 8%) and up to 0.13 eV in the binding energy (29% of that one)."], "members": [{"member": "no defect", "note": "In r²SCAN+rVV10 a minimum with an atom of the sheet out of its place lies 0.83 eV deeper. The finer k-mesh moved r²SCAN+rVV10's binding energy from 2.10 to 1.46 eV, so it probably depends on the cell's size too. On that mesh the guest leaves a band partly filled, which at this coverage costs an energy that a lone atom wouldn't pay. The finer k-mesh moved r²SCAN+rVV10's barrier from 1.26 to 0.85 eV, so it probably depends on the cell's size too. On that mesh the guest leaves a band partly filled, which at this coverage costs an energy that a lone atom wouldn't pay.", "r²SCAN+rVV10": 1.46, "HSE06+rVV10": 1.25, "rev-vdW-DF2": 1.62, "RPBE": 0.91}, {"member": "one Se vacancy in the upper face", "note": "In r²SCAN+rVV10 a minimum with an atom of the sheet out of its place lies 0.2 eV deeper.", "r²SCAN+rVV10": 3.33, "HSE06+rVV10": 3.08, "rev-vdW-DF2": 2.91, "RPBE": 2.37}], "agreement": {"margin": 0.1, "all methods": {"on_each_member's_sign": {"agree": 2, "disagree": 0}, "on_each_pair's_order": {"agree": 1, "disagree": 0}}, "HSE06+rVV10 against r²SCAN+rVV10": {"on_each_member's_sign": {"agree": 2, "disagree": 0}, "on_each_pair's_order": {"agree": 1, "disagree": 0}, "mean_difference": -0.23, "mean_absolute_difference_as_percent_of_the_mean_size": 9.6, "mean_absolute_difference_in_changes_between_members_as_percent_of_their_mean_size": 2.1}, "rev-vdW-DF2 against r²SCAN+rVV10": {"on_each_member's_sign": {"agree": 2, "disagree": 0}, "on_each_pair's_order": {"agree": 1, "disagree": 0}, "mean_difference": -0.13, "mean_absolute_difference_as_percent_of_the_mean_size": 12.1, "mean_absolute_difference_in_changes_between_members_as_percent_of_their_mean_size": 31.0}, "RPBE against r²SCAN+rVV10": {"on_each_member's_sign": {"agree": 2, "disagree": 0}, "on_each_pair's_order": {"agree": 1, "disagree": 0}, "mean_difference": -0.755, "mean_absolute_difference_as_percent_of_the_mean_size": 31.5, "mean_absolute_difference_in_changes_between_members_as_percent_of_their_mean_size": 21.9}}}]}